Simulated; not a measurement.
{"formula": "Ba2DySbO6", "space_group": "Fm-3m", "property": "point defect", "of": {"defect": "Ba vacancy"}, "method": {"name": "HSE06 supercell at one k-point, with the atoms held where r²SCAN left them after a search in PBEsol, and corrected for its size", "program": "VASP 6.6.1, with our DFT code for the band gap and the permittivities, and pydefect 0.10.1 for the correction", "known_error": "This sort of defect wasn't checked systematically, but donors' levels deeper than 0.1 eV were 0.3 eV from measured ones on average, and anion vacancies' 0.5 eV; it binds localised holes less deeply than our study in r²SCAN, by up to 2 eV in the widest gaps."}, "notes": ["The remaining notes are on the crystal's structure and ground state.", "Dy is calculated as trivalent, with its 4f electrons held in the core, so their moment and levels are left out. Its PAW file is pslibrary's, regenerated with an added f projector that was set by agreement with VASP.", "The gap in r²SCAN is usually too narrow, but the 4f levels that are left out, above all Pr's and Tb's, can really lie inside a wide gap, and make the real one narrower still.", "The ground state's values with spin–orbit coupling are our DFT code's without it, plus the changes that VASP finds in r²SCAN, since our DFT code can't add it with our PAW files that hold 4f electrons in the core."], "caution": "Some of these results are doubtful; see the notes after them.", "structure": {"cell": {"a": 8.434}, "sites": [["Ba", "8c", 0.25, 0.25, 0.25], ["Dy", "4a", 0, 0, 0], ["Sb", "4b", 0.5, 0.5, 0.5], ["O", "24e", 0.2639, 0, 0]], "relaxed_in": "r²SCAN", "starting_structure": "a measured one from the Crystallography Open Database"}, "values": {"host_band_gap_eV": 5.64, "stable_charges": null, "transition_levels": [{"charges": "+2/0", "above_valence_band_eV": null, "below_conduction_band_eV": null}, {"charges": "0/-2", "above_valence_band_eV": null, "below_conduction_band_eV": null}]}, "ground_state": {"method": "r²SCAN", "program": "our DFT code", "energy_above_hull_meV_per_atom": 0, "magnetic_order_without_4f_moments": "none"}, "notes_on_the_results": {"notes": ["Charges from +2 to −2 were calculated, in a supercell of 60 atoms whose images lie 10.3 Å apart. There, at one mean-value k-point, away from Γ, VASP relaxed 22 defect structures with PBEsol, and then, with r²SCAN, the best at each charge that the defect held. A relaxation stops, often at its first step in the second functional, once it is predicted to gain under 4 meV more in the first or 8 meV in the second, and that gain is counted. One that runs out of steps may have up to 50 meV left. The size correction (after Kumagai and Oba) uses a static permittivity of 22.", "VASP then ran HSE06 on four of the defect's structures and on the perfect cell, with the atoms held. Those are the states that were stable in r²SCAN or might become so, and the hybrid hasn't tested any other charge. The valence-band top is the perfect cell's highest level, moved by r²SCAN's step from its k-point to the true top, and the gap of 5.6 eV is HSE06's by our DFT code. These values leave out spin–orbit coupling, which hardly changes the ground state's gap. The 4f electrons of Dy are held in the core, so any band edge, level or trapping that they would bring is left out.", "As the Fermi level rises through the gap, the defect's charge seems to go from +2 to 0, then −2. (+2/0) isn't settled, and came out 0.18 eV above the valence-band top and 5.46 eV below the conduction-band bottom. It takes more than one electron at once, and there the charge +1 lies at most 0.18 eV higher (which is what a free hole adds to the charge of 0), so the size of any negative U isn't known. (0/−2) isn't settled: at a charge of −1, the study in r²SCAN, with self-interaction taken out, traps its hole, and the hybrid binds it less than that study does, and by under 0.6 eV if at all, on a structure from that study. Whatever that state's energy, the charges 0 and −2 cross 0.43 eV above the valence-band top and 5.20 eV below the conduction-band bottom. The charge of 0 may not be stable at all, since the state at a charge of −1 may lie lower.", "Counting from the valence-band top, the study from r²SCAN's energies, in the same gap, has (+2/0) not settled; (0/−1) not settled; (−1/−2) at 0.80 eV. That study's energy at a charge of −1 isn't plain r²SCAN's, whose self-interaction tends to spread a carrier. The trapped hole's energy is taken from its orbital, as calculated in the same structure without that carrier. Not all of that study's levels are settled.", "At a charge of −2, its 12 nearest O (at first 2.98 Å away) move about 0.15 Å outwards. At a charge of 0, its 12 nearest O (at first 2.98 Å away) move by up to 0.2 Å outwards and 0.5 Å inwards, and two O have formed a bond of 1.54 Å. At a charge of +2, its 12 nearest O (at first 2.98 Å away) move by up to 0.3 Å outwards and 0.5 Å inwards, and 4 atoms have between them formed 2 O–O bonds of 1.54 Å.", "With self-interaction taken out, the study in r²SCAN traps a hole 0.80 eV from the valence-band top, at a charge of −1. Methods can differ by half an eV or more on such a carrier, even on one structure.", "At a charge of 0 or above, the vacancy's holes can bond the anions around it in many ways. So further starting structures brought those anions together, or moved one towards the empty site. The most promising new structures, if any, were also relaxed in r²SCAN, and count where it finds them clearly lower. A still lower one isn't ruled out. That near the valence-band top, and at so high a charge, (+2/0) may not lie in the gap at all, given the error of the correction for the cell's size.", "These further numbers aren't settled. A state at a charge of −1 isn't counted, since a carrier is bound less than in r²SCAN with its self-interaction taken out. If it is counted, then by HSE06's own states, at +2, 0, −1 and −2, the metastable (−1/−2) lies 0.43 eV above the valence-band top.", "The study in r²SCAN has these doubts, which the hybrid hasn't tested. With the Fermi level at the conduction-band bottom, Dy on Ba's site and a distant vacancy of Dy together cost 1.6 eV less, so there this vacancy may turn into such a pair.", "HSE06 often makes so wide a gap too narrow, by a few tenths of an eV or, in the widest, by over 2 eV, so levels may lie further from one edge or both than is given, and one just inside the true gap may be missed."]}, "run_times": {"this_property": ["Our DFT code, r²SCAN single point (10 atoms, 4×4×4 k-mesh): 7 s on 4 vCPUs (Intel Xeon Platinum 8488C).", "Our DFT code, HSE06 single point with band energies (10 atoms, 4×4×4 k-mesh, bands at 1 k-point): 17 s on 16 vCPUs (Intel Xeon).", "Our DFT code, r²SCAN single point with band energies (10 atoms, 5×5×5 k-mesh, bands at 4 k-points): 6 s on 4 vCPUs (Intel Xeon).", "Our DFT code, r²SCAN DFPT Γ-point phonons, permittivity and Born charges with their ground state (10 atoms, 4×4×4 k-mesh, 4×4×4 k-mesh for the field's response in a reduced basis, 8×8×8 k-mesh for the sum of the electric susceptibility): 5.1 min on 4 vCPUs (Intel Xeon 6975P-C).", "pydefect, finite-size charge corrections, 28 runs: 2 to 3 s each on 4 vCPUs, summing to 69 s.", "Its runs, timed or not, include those on the perfect crystal, and the semilocal search for the defect's structures."]}}